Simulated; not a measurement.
{"material": "amorphous SiO₂/largely crystalline HfO₂ with an oxide layer of 75% V and 25% Ta", "family": "dipole layers between amorphous silica and largely crystalline hafnia", "design": {"dopant": "Ta", "codopant": "V", "share": 75}, "added_cations_1e14_per_cm2": {"Ta": 1.81, "V": 5.44}, "method": "Learned potentials made this structure. NEP89 quenched the two films, and PET-MAD relaxed them, and then, with every mass set to 25 u, melted the middle of the stack at 5000 K, held it at 3200 K for 4.5 ps, cooled it to 1400 K in 9 ps and then to 100 K, and relaxed it. r²SCAN at 500 eV (PAW, Γ point, dipole correction) then relaxed it for up to 12 steps, towards 0.12 eV/Å. Atoms tagged 0 stayed where the potentials put them, and those tagged 2 moved as one body. The undoped stacks' and crystalline oxides' values were calculated beforehand in the DFT code, with the same PAW files. A threshold shift is the vacuum step of a blank, which is the same stack with a layer of HfO₂, less this stack's.", "check_against_measurements": "This method missed its check: for six elements, differences between mean shifts were 0.32 V off, where 0.25 was allowed and predicting no change gives 0.44. That supports a large change's direction, and not its size. The other quantities are unchecked. No measured shift was compared for V.", "limits": "There is no silicon channel, gate metal or fixed charge, and the layer was put at the interface by hand. The potentials have no explicit long-range electrostatics. PET-MAD's energies favour large dipoles more than r²SCAN's do, so it probably exaggerates differences between layers. The slab's free faces can set its gap. The melt's height is fixed by an assumed volume for each oxide, which the added thickness mostly repeats.", "note": "This is one small glass. Its step scatters from glass to glass by 0.6 to 1.2 V, depending on the layer, so only the mean of many is a prediction. A state's shares are as the DFT code divides it among the atoms, and another division would give other shares.", "zero_of_the_shifts": "The blank only adds HfO₂ to HfO₂, which should shift nothing, yet its vacuum step lies 0.26 ± 0.05 V from that of the stack with no layer, for an unknown cause. So the zero of these shifts is unsure by about that much, and those from the blank were mostly more negative than the measured ones.", "threshold_shift_of_all_cells_V": {"mean": -0.383, "standard_error": 0.068, "cells": 124, "mean_from_the_stack_with_no_layer": -0.123}, "r2SCAN": {"vacuum_step_hafnia_less_silica_eV": -0.741, "slab_gap_eV": 2.64, "highest_filled_state_shares": {"O": 0.95, "Si": 0.0, "Hf": 0.04, "Ta": 0.0, "V": 0.0}, "lowest_empty_state_shares": {"O": 0.28, "Si": 0.02, "Hf": 0.0, "Ta": 0.0, "V": 0.69}, "threshold_shift_V": -0.055, "largest_force_left_eV_per_angstrom": 0.071, "dopants": {"Ta": {"effective_coordination_number": 4.62, "oxygen_bond_angstrom": 1.908, "share_of_its_oxygens_on_Si": 0.4, "share_of_its_oxygens_on_Hf": 0.5}, "V": {"effective_coordination_number": 3.76, "oxygen_bond_angstrom": 1.708, "share_of_its_oxygens_on_Si": 0.33, "share_of_its_oxygens_on_Hf": 0.54}}, "Si_O_Si_bridges": 42, "oxygens_on_one_Si": 12, "O_O_bonds": 0}, "structure_from_the_learned_potentials": {"cell_angstrom": [10.5, 10.5, 30.0], "elements": "O Si O O Si O O O Si O O O Si Si O O Si O O Si Si Si O O O O O O O Si Si O O Si O Si Si O Si O O O O O O O Si O O Si O Si O Si O Si O O O Si O O O Si O O Si Si O O O O O O Hf O O Hf O Hf O Hf O O Hf O O O O O O Hf O O Hf Hf O O Hf O Hf O O O O O O Hf Hf Hf O Hf O Hf Hf O Hf O O O O Hf O O O Hf Hf O O Hf O O O Hf O O Hf O O O Hf O O O O O O O O O O O O O O O Ta V O O V O V V O O O O V Ta O V", "tags": "1110100111100111100000000110110111001101000010001111101001101001000010112221222212112121221121211111221121111122211211221122122112221211122212211111111111111111111111111111", "positions_angstrom": [[6.992, 0.092, 13.706], [6.281, 9.161, 13.899], [5.964, 6.126, 9.164], [5.727, 4.44, 7.371], [5.996, 7.682, 11.269], [9.86, 3.636, 5.972], [4.069, 10.345, 7.71], [7.394, 7.947, 10.473], [0.943, 0.862, 11.708], [6.848, 3.751, 9.662], [5.703, 8.733, 12.454], [3.89, 1.062, 5.368], [5.192, 7.603, 6.156], [7.217, 2.166, 9.679], [0.663, 5.062, 10.177], [3.083, 6.013, 9.339], [1.471, 6.254, 9.418], [2.062, 2.992, 5.72], [9.553, 6.292, 6.13], [6.739, 4.906, 8.529], [4.602, 10.347, 6.165], [10.162, 10.208, 6.598], [0.714, 2.523, 7.908], [4.682, 3.587, 5.284], [3.867, 2.398, 7.626], [1.03, 6.772, 16.923], [2.331, 1.362, 12.343], [0.279, 1.008, 5.8], [8.727, 2.02, 9.02], [8.421, 8.604, 9.419], [3.622, 2.554, 6.007], [1.046, 7.554, 10.312], [4.972, 1.261, 12.261], [9.662, 5.429, 14.26], [6.201, 0.14, 6.333], [4.479, 6.776, 8.999], [0.226, 8.649, 11.166], [0.678, 1.551, 10.264], [4.22, 1.172, 8.652], [3.43, 1.048, 10.023], [7.399, 4.626, 5.396], [4.439, 8.884, 5.458], [8.222, 4.952, 7.843], [5.248, 6.187, 5.361], [5.862, 1.412, 9.105], [1.017, 6.368, 7.837], [5.783, 4.693, 5.779], [9.318, 7.638, 8.465], [10.08, 5.582, 12.698], [0.108, 4.52, 11.599], [1.254, 9.794, 11.563], [3.654, 1.733, 11.484], [10.042, 1.144, 12.48], [8.778, 4.847, 6.296], [7.543, 1.692, 11.245], [7.301, 9.563, 6.835], [8.658, 9.953, 6.057], [1.25, 3.731, 12.388], [3.237, 5.665, 12.732], [10.303, 7.266, 7.221], [8.11, 2.504, 13.555], [10.142, 0.188, 8.152], [4.367, 7.405, 7.526], [8.843, 2.197, 12.16], [7.586, 9.566, 8.438], [0.325, 8.695, 6.567], [10.347, 1.604, 8.919], [0.586, 2.57, 6.292], [9.387, 3.493, 11.359], [6.732, 8.081, 6.433], [9.518, 9.341, 10.342], [4.712, 7.806, 10.265], [8.732, 9.57, 22.702], [5.232, 6.847, 22.901], [1.733, 8.322, 24.287], [5.698, 4.134, 16.714], [3.474, 1.926, 24.711], [10.479, 0.485, 23.181], [5.225, 4.318, 22.704], [10.479, 5.734, 23.188], [0.517, 3.268, 17.647], [5.234, 8.321, 24.291], [3.565, 0.283, 21.069], [1.809, 0.943, 19.347], [6.98, 0.483, 23.188], [2.934, 4.729, 16.427], [6.978, 1.923, 24.716], [6.918, 5.302, 20.984], [10.482, 9.617, 24.654], [1.73, 6.847, 22.899], [8.289, 3.199, 18.795], [8.617, 9.719, 20.608], [1.729, 1.598, 22.895], [3.451, 2.031, 17.385], [8.726, 3.07, 24.292], [3.01, 6.908, 19.072], [1.745, 5.309, 18.913], [2.385, 9.53, 16.267], [0.582, 8.861, 17.069], [7.61, 2.773, 21.101], [1.727, 3.069, 24.288], [6.985, 9.617, 24.664], [10.14, 9.46, 15.103], [10.495, 3.04, 20.381], [3.482, 7.177, 24.711], [5.137, 9.162, 15.04], [1.592, 8.516, 18.904], [5.348, 9.401, 20.492], [10.48, 1.697, 18.718], [4.211, 3.104, 15.998], [10.479, 1.922, 24.712], [3.48, 5.734, 23.186], [8.731, 6.848, 22.9], [5.443, 6.032, 16.998], [1.86, 9.759, 20.512], [8.729, 1.6, 22.899], [3.812, 1.526, 19.217], [3.365, 5.625, 21.041], [3.484, 9.62, 24.662], [10.483, 7.175, 24.715], [0.011, 0.014, 21.03], [8.833, 4.469, 20.523], [5.237, 9.568, 22.706], [5.23, 1.596, 22.902], [2.901, 7.585, 14.617], [8.733, 8.321, 24.289], [6.979, 5.733, 23.189], [10.498, 5.496, 21.137], [3.76, 3.346, 11.329], [3.479, 0.484, 23.185], [6.97, 4.366, 24.665], [1.736, 9.568, 22.701], [9.187, 8.11, 17.46], [5.226, 3.071, 24.29], [5.629, 2.69, 19.443], [9.452, 8.073, 19.988], [1.606, 4.234, 20.624], [8.721, 4.32, 22.707], [6.984, 7.173, 24.716], [1.727, 4.318, 22.705], [5.059, 4.478, 20.514], [10.472, 4.365, 24.662], [3.475, 4.368, 24.662], [3.609, 8.272, 20.422], [9.972, 8.225, 12.554], [10.497, 0.138, 17.563], [3.891, 7.436, 17.227], [5.509, 1.786, 15.14], [5.03, 10.48, 18.922], [5.837, 3.884, 13.371], [8.566, 0.773, 19.255], [6.852, 0.267, 21.094], [6.276, 6.266, 12.082], [8.049, 5.171, 14.232], [3.298, 3.302, 14.195], [4.714, 5.665, 18.906], [1.176, 4.918, 16.885], [3.591, 8.477, 15.712], [6.916, 6.988, 17.695], [0.097, 4.585, 15.254], [2.943, 4.106, 12.736], [8.907, 5.761, 18.925], [7.334, 2.095, 19.647], [8.367, 7.359, 18.717], [3.348, 3.158, 20.406], [5.566, 6.201, 14.854], [7.587, 8.234, 14.261], [9.822, 6.923, 14.903], [9.351, 8.376, 14.172], [6.289, 1.836, 13.518], [7.033, 8.45, 19.881], [6.42, 5.441, 13.627]]}, "structure_after_r2SCAN": {"cell_angstrom": [10.5, 10.5, 30.0], "elements": "O Si O O Si O O O Si O O O Si Si O O Si O O Si Si Si O O O O O O O Si Si O O Si O Si Si O Si O O O O O O O Si O O Si O Si O Si O Si O O O Si O O O Si O O Si Si O O O O O O Hf O O Hf O Hf O Hf O O Hf O O O O O O Hf O O Hf Hf O O Hf O Hf O O O O O O Hf Hf Hf O Hf O Hf Hf O Hf O O O O Hf O O O Hf Hf O O Hf O O O Hf O O Hf O O O Hf O O O O O O O O O O O O O O O Ta V O O V O V V O O O O V Ta O V", "tags": "1110100111100111100000000110110111001101000010001111101001101001000010112221222212112121221121211111221121111122211211221122122112221211122212211111111111111111111111111111", "positions_angstrom": [[6.938, 0.226, 13.759], [6.215, 9.291, 13.835], [5.962, 6.125, 9.162], [5.727, 4.44, 7.371], [5.987, 7.793, 11.238], [9.86, 3.636, 5.972], [4.069, 10.345, 7.71], [7.406, 7.982, 10.462], [0.95, 0.923, 11.718], [6.85, 3.754, 9.66], [5.694, 8.924, 12.345], [3.89, 1.062, 5.368], [5.192, 7.603, 6.156], [7.223, 2.171, 9.683], [0.635, 5.128, 10.178], [3.079, 6.026, 9.34], [1.472, 6.295, 9.421], [2.062, 2.992, 5.72], [9.553, 6.292, 6.13], [6.739, 4.906, 8.529], [4.602, 10.347, 6.165], [10.162, 10.208, 6.598], [0.714, 2.523, 7.908], [4.682, 3.587, 5.284], [3.867, 2.398, 7.626], [0.958, 7.069, 16.894], [2.33, 1.459, 12.344], [0.279, 1.008, 5.8], [8.731, 2.026, 9.015], [8.441, 8.623, 9.415], [3.622, 2.554, 6.007], [1.066, 7.616, 10.295], [4.962, 1.396, 12.312], [9.663, 5.604, 14.252], [6.201, 0.14, 6.333], [4.479, 6.776, 8.999], [0.246, 8.711, 11.156], [0.683, 1.578, 10.259], [4.22, 1.172, 8.652], [3.456, 1.069, 10.042], [7.399, 4.626, 5.396], [4.439, 8.884, 5.458], [8.222, 4.952, 7.843], [5.248, 6.187, 5.361], [5.87, 1.415, 9.103], [1.017, 6.368, 7.837], [5.783, 4.693, 5.779], [9.318, 7.638, 8.465], [10.086, 5.693, 12.686], [0.105, 4.602, 11.614], [1.274, 9.858, 11.563], [3.657, 1.812, 11.483], [10.049, 1.209, 12.487], [8.778, 4.847, 6.296], [7.566, 1.733, 11.252], [7.301, 9.563, 6.835], [8.658, 9.953, 6.057], [1.279, 3.844, 12.384], [3.244, 5.835, 12.492], [10.303, 7.266, 7.221], [8.119, 2.596, 13.57], [10.142, 0.188, 8.152], [4.367, 7.405, 7.526], [8.843, 2.26, 12.177], [7.586, 9.566, 8.438], [0.325, 8.695, 6.567], [10.347, 1.604, 8.919], [0.586, 2.57, 6.292], [9.396, 3.558, 11.386], [6.732, 8.081, 6.433], [9.543, 9.386, 10.309], [4.716, 7.854, 10.22], [8.61, 9.993, 22.686], [5.11, 7.27, 22.885], [1.611, 8.744, 24.271], [5.633, 4.398, 16.782], [3.352, 2.349, 24.695], [10.357, 0.908, 23.165], [5.104, 4.741, 22.689], [10.357, 6.157, 23.172], [0.469, 3.576, 17.672], [5.112, 8.744, 24.276], [3.451, 0.669, 21.054], [1.728, 1.287, 19.333], [6.858, 0.906, 23.172], [2.914, 5.019, 16.441], [6.856, 2.346, 24.7], [6.797, 5.707, 20.966], [10.36, 10.04, 24.638], [1.608, 7.27, 22.883], [8.082, 3.643, 18.77], [8.5, 10.134, 20.581], [1.607, 2.021, 22.879], [3.37, 2.336, 17.379], [8.604, 3.493, 24.276], [2.919, 7.28, 19.054], [1.663, 5.669, 18.898], [2.198, 9.719, 16.048], [0.463, 9.166, 17.063], [7.51, 3.162, 21.092], [1.605, 3.492, 24.272], [6.864, 10.04, 24.648], [9.979, 9.677, 15.029], [10.36, 3.444, 20.344], [3.36, 7.6, 24.695], [5.025, 9.263, 14.927], [1.503, 8.877, 18.868], [5.254, 9.804, 20.487], [10.408, 2.004, 18.736], [4.179, 3.376, 16.004], [10.357, 2.345, 24.696], [3.358, 6.157, 23.17], [8.609, 7.271, 22.884], [5.336, 6.307, 16.994], [1.758, 10.128, 20.494], [8.607, 2.023, 22.883], [3.719, 1.923, 19.237], [3.236, 6.044, 21.02], [3.362, 10.042, 24.647], [10.362, 7.598, 24.699], [-0.096, 0.424, 20.98], [8.705, 4.876, 20.509], [5.116, 9.991, 22.69], [5.108, 2.019, 22.886], [2.822, 7.645, 14.568], [8.611, 8.744, 24.273], [6.857, 6.156, 23.173], [10.369, 5.905, 21.114], [3.754, 3.415, 11.26], [3.357, 0.906, 23.169], [6.848, 4.788, 24.65], [1.614, 9.991, 22.686], [9.056, 8.418, 17.328], [5.104, 3.494, 24.275], [5.49, 3.104, 19.495], [9.365, 8.539, 19.862], [1.466, 4.63, 20.618], [8.599, 4.743, 22.692], [6.862, 7.596, 24.701], [1.605, 4.741, 22.689], [4.927, 4.876, 20.521], [10.35, 4.788, 24.646], [3.353, 4.791, 24.647], [3.52, 8.67, 20.375], [9.959, 8.316, 12.528], [10.438, 0.465, 17.532], [3.792, 7.745, 17.168], [5.486, 2.021, 15.191], [4.982, 10.914, 18.936], [5.876, 4.018, 13.305], [8.471, 1.196, 19.236], [6.742, 0.687, 21.075], [6.251, 6.406, 12.088], [8.054, 5.322, 14.229], [3.364, 3.61, 14.15], [4.596, 6.016, 18.887], [1.149, 5.217, 16.902], [3.443, 8.657, 15.602], [6.774, 7.322, 17.686], [0.106, 4.799, 15.257], [2.977, 4.278, 12.635], [8.816, 6.173, 18.91], [7.206, 2.506, 19.632], [8.259, 7.75, 18.652], [3.205, 3.559, 20.408], [5.527, 6.302, 14.824], [7.503, 8.321, 14.158], [9.78, 7.116, 14.866], [9.269, 8.539, 14.115], [6.272, 1.991, 13.574], [6.928, 8.849, 19.866], [6.428, 5.579, 13.617]]}, "run_times": ["melt and quench of 2 cells with the learned potential PET-MAD, 64 runs (172 atoms): 4,335 to 5,712 s each on 4 vCPUs (AMD EPYC).", "r²SCAN relaxation, 128 runs (172 atoms): 114 to 1,247 s each on 16 vCPUs (AMD EPYC, Intel Xeon).", "HSE06 single point, 4 runs (172 atoms): 740 to 2,369 s each on 16 vCPUs (AMD EPYC, Intel Xeon)."]}